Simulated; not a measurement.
{"formula": "Cs2RbMnO4", "space_group": "Imm2", "property": "refractive index and optical absorption", "method": {"name": "r²SCAN+U by independent particles, moved to HSE06's gap, without excitons, local fields, phonons or spin–orbit coupling", "program": "dft", "known_error": "We have no test on magnets, and in our tests on 54 other crystals with direct gaps over 1.2 eV, it missed the refractive index measured below the gap by 3% on average."}, "notes": ["In a magnet one shift for all transitions is crude, and those within an ion's own shell, which colour many such crystals, are missing.", "The onsets share the error of HSE06's gap. In our tests on 44 magnetic insulators of 3d metals, HSE06 missed the measured gap, mostly an edge of absorption, by 0.7 eV on average, and was usually too wide.", "Coordinates of k are in the reciprocal axes of the conventional cell.", "The remaining notes are on the crystal's structure and ground state.", "In our tests on oxides, the gap in r²SCAN with a U missed measured ones by 0.5 eV on average, and was about as often too wide as too narrow.", "r²SCAN+U can choose the wrong magnetic order, or give one to a crystal that really has none."], "caution": "The crystal's structure or ground state is in some doubt; see the notes after the results.", "structure": {"cell": {"a": 6.342, "b": 8.558, "c": 6.704}, "sites": [["Cs", "4d", 0, 0.242, 0], ["Rb", "2a", 0, 0, 0.5092], ["Mn", "2b", 0, 0.5, 0.4442], ["O", "4c", 0.2843, 0, 0.7945], ["O", "4d", 0, 0.3349, 0.5838]], "relaxed_in": "r²SCAN+U (U = 1.7 eV on Mn)", "starting_structure": "a calculated one from the Open Quantum Materials Database"}, "values": {"refractive_index_at_long_wavelengths": 1.76, "electronic_permittivity": 3.09, "refractive_index_at_589_nm": 1.8, "refractive_index_at_589_nm_by_polarisation": {"along a": 1.79, "along b": 1.8, "along c": 1.8}, "birefringence_at_long_wavelengths": 0.012, "birefringence_at_589_nm": 0.012, "abbe_number": 25, "onset_of_direct_absorption_at_1_per_μm_eV": 3.75, "onset_above_band_gap_eV": 0.01, "onset_of_direct_absorption_at_10_per_μm_eV": 3.95, "direct_absorption_at_589_nm_per_μm": 0, "efficiency_of_an_ideal_solar_cell_0.5_μm_thick_by_direct_absorption_percent": 0.4}, "ground_state": {"method": "r²SCAN+U", "program": "dft", "energy_above_hull_meV_per_atom": 38, "magnetic_order": "ferromagnetic", "kind_of_order_is_decided_in_this_method": false}, "notes_on_the_results": {"notes": ["Every transition is moved up by 1.42 eV, which makes the least direct gap 3.75 eV, as in HSE06. That is also its band gap, to within 0.02 eV.", "The transition across r²SCAN+U's least direct gap, at a point near k = (0, 0.72, 0), is weak: its Kane energy 2|p|²/m is 0.12 eV, as a mean over polarisations (0.37 along a, 0.00 along b and 0.00 along c). The first transition at that point whose mean Kane energy is 1 eV or more lies 2.63 eV higher.", "Some polarisation reaches 1 per μm at 3.75 eV, and at 3.89 eV all of them do, a spread of 0.14 eV. By axis, it is first reached at 3.75 eV along a, 3.88 eV along b and 3.88 eV along c.", "Up to 11 eV, the mean ε₂, smoothed by 0.1 eV, has 5 peaks, of which the lowest in energy and the most prominent are 1.3 at 4.1 eV, 2.6 at 6.7 eV, 5.0 at 7.5 eV and 5.2 at 8.5 eV.", "The remaining notes are on the crystal's structure and ground state.", "The magnetic order is undecided, since the lowest states are too close to rank with confidence.", "The gap depends on the order: in r²SCAN+U and on the same k-points, another state, with opposed spins and no net moment, has a gap that is 0.12 eV wider."]}, "run_times": {"this_property": ["HSE06 single point with band energies (8 atoms, 45 k-points, bands at 9 k-points, spin-polarised): 22 s on 16 vCPUs (AMD EPYC).", "r²SCAN+U single point with independent-particle optics (8 atoms, 192 k-points, 48-point k-mesh for the optics, 74 bands, k·p interpolation between the k-points, spin-polarised): 2.4 min on 4 vCPUs (Intel Xeon).", "r²SCAN+U single point with independent-particle optics (8 atoms, 192 k-points, 1 k-point for the optics, 20 empty bands, spin-polarised): 74 s on 4 vCPUs (Intel Xeon).", "Together these used 20 vCPU-minutes."]}}